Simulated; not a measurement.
{"formula": "K2Zn(CN)4", "space_group": "Fd-3m", "property": "the elastic constants, and the bulk, shear and Young's moduli", "method": {"name": "small strains, starting from the crystal as relaxed in revPBE", "program": "our DFT code", "run_in": "revPBE", "as_run": ["Our DFT code strained the relaxed crystal, in revPBE."], "in_general": "The cell is strained slightly along each independent direction, its atoms are relaxed, and the elastic constants are read from the stresses, in the ground state's own method and magnetic order. The moduli are Hill's means for a dense polycrystal at 0 K. They say how a perfect crystal gives at first, and nothing of when it yields or breaks. Our DFT code, VASP or ABINIT gives the forces and stresses, and our own scripts fit the constants to them. Outside our DFT code they also relax the atoms, and they correct VASP's stress for its cutoff."}, "notes": ["Our DFT code strained the relaxed crystal, in revPBE."], "values": {"bulk_modulus_in_GPa": 14, "shear_modulus_in_GPa": 5, "Young's_modulus_in_GPa": 13}, "structure": {"origin_choice": 2, "cell": {"a": 12.966}, "sites": [["K", "16c", 0, 0, 0], ["Zn", "8b", 0.375, 0.375, 0.375], ["C", "32e", 0.2845, 0.2845, 0.2845], ["N", "32e", 0.2323, 0.2323, 0.2323]], "relaxed_in": "revPBE", "starting_structure": "a calculated one from the Materials Project"}, "notes_on_the_results": {"notes": ["Elastic constants in GPa (atoms relaxed under strains of about 1%): C₁₁ = 20.9, C₁₂ = 10.0, C₄₄ = 4.3.", "A polycrystal, by Hill's mean: bulk modulus 13.6 GPa, shear modulus 4.7 GPa, Young's modulus 12.6 GPa, Poisson's ratio 0.35."]}, "run_times": {"this_calculation": ["Our DFT code, revPBE relaxation in a fixed cell for the elastic constants, 2 runs (22 atoms, 4×4×4 k-mesh, 4 steps): 14 s each on 16 vCPUs (Intel Xeon).", "Our DFT code, revPBE relaxation in a fixed cell for the elastic constants (22 atoms, 4×4×4 k-mesh, 1 step): 26 s on 4 vCPUs (AMD EPYC).", "Together these used 9.2 vCPU-minutes."]}}